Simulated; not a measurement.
{"formula": "AcFe3(BO3)4", "space_group": "R32", "property": "Bader charges", "method": {"name": "r²SCAN+U (U = 2.5 eV on Fe), with Bader's analysis of the density", "program": "our DFT code", "known_error": "In our tests on over 100 crystals, our DFT code's and VASP's mean charges of an element differed by 0.01 e in the median, and by about 0.3 e at most, in perchlorates, where our DFT code's match a calculation with all the electrons."}, "notes": ["A Bader charge is not an oxidation state: in a salt it's usually smaller, and in an alloy it also counts how the atoms share the space.", "Our own script averages the atoms' charges, and gives any maximum of the density on a bond between two like atoms of a non-metal or metalloid to those atoms.", "The values leave out spin–orbit coupling.", "The remaining notes are on the crystal's structure and ground state.", "In our tests on oxides, the gap in r²SCAN with a U missed measured ones by 0.5 eV on average, and was about as often too wide as too narrow.", "r²SCAN+U can choose the wrong magnetic order, or give one to a crystal that really has none."], "values": {"mean_charges_e": {"Fe": 2.02, "Ac": 2.37, "B": 2.42, "O": -1.51}, "mean_basin_volumes_Å3": {"Fe": 7.7, "Ac": 20.2, "B": 1.5, "O": 13.4}}, "structure": {"cell": {"a": 9.691, "c": 7.766}, "sites": [["Fe", "9d", 0.5517, 0, 0], ["Ac", "3a", 0, 0, 0], ["B", "3b", 0, 0, 0.5], ["B", "9e", 0.4435, 0, 0.5], ["O", "9e", 0.5868, 0, 0.5], ["O", "9e", 0.8567, 0, 0.5], ["O", "18f", 0.0274, 0.2198, 0.1918]], "relaxed_in": "r²SCAN+U (U = 2.5 eV on Fe)", "starting_structure": "a calculated one from the Alexandria database"}, "ground_state": {"method": "r²SCAN+U", "program": "our DFT code", "energy_above_hull_meV_per_atom": 29, "magnetic_order": "antiferromagnetic"}, "run_times": {"this_property": ["Our DFT code, r²SCAN+U single point with Bader charges (40 atoms, 108 k-points, spin-polarised): 67 s on 16 vCPUs (Intel Xeon)."]}}